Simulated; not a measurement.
{"formula": "Pd6InSb", "space_group": "P4/mmm", "property": "Mössbauer parameters", "of": {"nucleus": "121Sb"}, "method": {"name": "r²SCAN", "program": "dft", "known_error": "In our tests its isomer shifts missed 16 measured ones by 0.5 mm/s on average, and its quadrupole couplings missed 83 measured ones of various elements, three of them Sb's, by 10% in the median."}, "notes": ["The parameters are for atoms at rest. Velocities are for the γ ray of 37.13 keV. The coupling is eQVzz, for the ground level's tabulated quadrupole moment Q of −543 mb (Stone, IAEA, INDC(NDS)-0833, 2021).", "The isomer shift is against InSb, from the density at the nucleus by a straight line that is fitted to the measured shifts of 16 sites. In our tests that line put InSb itself at +0.47 mm/s, and not at zero. How well it ranks similar crystals hasn't been tested.", "Spin–orbit coupling is left out, which can move the gradients at and beside In and Sb. In our tests it moved some heavy elements' by next to nothing, and Bi's in Bi₂Se₃ by over half."], "caution": "Some of these results are doubtful; see the notes after them.", "structure": {"cell": {"a": 4.003, "c": 8.024}, "sites": [["Pd", "1a", 0, 0, 0], ["Pd", "1b", 0, 0, 0.5], ["Pd", "4i", 0, 0.5, 0.252], ["In", "1c", 0.5, 0.5, 0], ["Sb", "1d", 0.5, 0.5, 0.5]], "relaxed_in": "r²SCAN", "starting_structure": "a guess, made by putting other elements into a known structure and scaling its cell"}, "values": {"sites": {"Sb": {"isomer_shift_mm_per_s": 0.34, "quadrupole_coupling_mm_per_s": 0.09, "Vzz_1e21_V_per_m2": -0.2, "asymmetry": 0, "Vzz_axis": "along c"}}}, "ground_state": {"method": "r²SCAN", "program": "dft", "energy_above_hull_meV_per_atom": 4, "magnetic_order": "none"}, "notes_on_the_results": {"notes": ["At Sb, a coarser mesh of k-points changes the quadrupole coupling by 0.01 mm/s.", "By Löwdin's projections, Sb's valence shell holds 1.62 s and 3.04 p electrons, of which the p orbital along the axis of Vzz holds 1.01 electrons, and the two across it 1.02 each on average. These counts move charge from anions to cations, so they compare only between sites with like neighbours, and to about 0.03 electron. In our tests an imbalance of under 0.2 electron followed the gradient poorly. In a few test crystals an s electron was worth about −19 mm/s of shift, and a p electron +1."]}, "run_times": {"this_property": ["r²SCAN single point with electric field gradients (8 atoms, 3,072 k-points): 22 s on 16 vCPUs (Intel Xeon).", "r²SCAN single point with electric field gradients (8 atoms, 1,440 k-points): 37 s on 4 vCPUs (Intel Xeon).", "r²SCAN single point (8 atoms, 648 k-points): 34 s on 4 vCPUs (Intel Xeon).", "Together these used 11 vCPU-minutes."]}}